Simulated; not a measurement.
{"formula": "Ag2SeBr8", "space_group": "P-1", "property": "spin–orbit splittings at the band edges", "method": {"name": "r²SCAN with spin–orbit coupling", "program": "dft", "known_error": "In our tests on 11 semiconductors with no atom heavier than tellurium, r²SCAN's split-off energies were typically 5% under the measured ones (in Carrier and Wei, arXiv:cond-mat/0403409), while its gaps are usually too narrow, and its spin splittings have had only one test against measurement (Sakano et al., arXiv:1205.3005)."}, "notes": ["The bands, and so the gap, were made self-consistent with spin–orbit coupling, with no atom moved.", "The crystal has an inversion, which with time reversal keeps every level twofold, so no band's spins are split.", "Coordinates of k are in the reciprocal axes of the conventional cell.", "The remaining notes are on the crystal's structure and ground state.", "r²SCAN+rVV10 puts Cu's and Ag's filled d levels too high, so such a compound's gap is typically 1 to 2 eV too narrow, and can close."], "structure": {"cell": {"a": 7.088, "b": 6.7, "c": 7.043, "alpha": 92.26, "beta": 101, "gamma": 101.3}, "sites": [["Ag", "2i", 0.4463, 0.7658, 0.9197], ["Se", "1a", 0, 0, 0], ["Br", "2i", 0.1112, 0.8545, 0.7063], ["Br", "2i", 0.2054, 0.364, 0.958], ["Br", "2i", 0.3031, 0.9201, 0.2346], ["Br", "2i", 0.3893, 0.4414, 0.6003]], "relaxed_in": "r²SCAN+rVV10", "starting_structure": "a calculated one from the Alexandria database"}, "values": {"r²SCAN_gap_without_the_coupling_eV": 1.02, "r²SCAN_gap_with_the_coupling_eV": 1.0, "valence_top_at": "zone-boundary point k = (0, 0.5, −0.5)", "conduction_bottom_at": "zone-boundary point k = (0.5, 0, −0.5)", "valence_spin_splitting_meV": 0, "valence_spin_splitting_coefficient_α_eV_Å": 0, "conduction_spin_splitting_meV": 0, "conduction_spin_splitting_coefficient_α_eV_Å": 0}, "ground_state": {"method": "r²SCAN+rVV10", "program": "dft", "energy_above_hull_meV_per_atom": 47, "magnetic_order": "none"}, "notes_on_the_results": {"notes": ["Without the coupling, neither edge is a threefold level that lies clear of the other bands, so no split-off energy is given."]}, "run_times": {"this_property": ["r²SCAN single point (11 atoms, 36 k-points): 18 s on 4 vCPUs (Intel Xeon).", "r²SCAN single point (11 atoms, 144 k-points): 6 s on 16 vCPUs (AMD EPYC).", "r²SCAN single point with band energies, 2 runs (11 atoms, 36 k-points): 7 s (bands at 44 k-points) and 10 s (bands at 139 k-points) on 16 vCPUs.", "r²SCAN single point with band energies (11 atoms, 36 k-points, bands at 30 k-points): 24 s on 4 vCPUs (Intel Xeon).", "r²SCAN+SOC single point with band energies (11 atoms, 36 k-points, with a search for the band edges over many further k-points): 21 s on 16 vCPUs (Intel Xeon).", "Together these used 15 vCPU-minutes."]}}